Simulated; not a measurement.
{"formula": "AgCuSc2O4", "space_group": "P-6m2", "property": "infrared spectrum", "method": {"name": "r²SCAN, from the harmonic vibrations at Γ and the Born charges", "program": "dft", "known_error": "In our tests of r²SCAN on 200 measured infrared and Raman lines of 41 crystals, half of the frequencies were within 1.6% and nine in ten within 7%, soft ones worst, but no intensity was compared with a measurement."}, "notes": ["By symmetry, the optical modes are 3A1′ + 3E″, seen in Raman spectra alone; 4A2″, seen in infrared spectra alone; and 4E′, seen in both Raman and infrared spectra.", "Only a few kinds of bond are examined in naming a mode's motion, so it may also stretch others.", "The lines are at their harmonic, transverse frequencies. Stability away from Γ wasn't calculated. Intensities are areas, averaged over directions and for a mole of the formula as it's written. A relative one has the largest as 100, and is null where symmetry forbids the line. Brackets give the direction of the field that is absorbed. Only the main shares of the kinetic energy are given.", "The remaining notes are on the crystal's structure and ground state.", "r²SCAN binds monovalent Cu in oxides too weakly against divalent Cu and the metal, by about 0.1 eV for each Cu atom in our test against measurement. So it makes Cu₂O unstable against CuO and Cu, though the real one is stable.", "r²SCAN puts Cu's and Ag's filled d levels too high, so such a compound's gap is typically 0.8 to 1.5 eV too narrow, and can close."], "structure": {"cell": {"a": 3.21, "c": 11.877}, "sites": [["Ag", "1a", 0, 0, 0], ["Cu", "1d", "1/3", "2/3", 0.5], ["Sc", "2i", "2/3", "1/3", 0.2608], ["O", "2g", 0, 0, 0.1748], ["O", "2h", "1/3", "2/3", 0.3467]], "relaxed_in": "r²SCAN", "starting_structure": "a calculated one from the Open Quantum Materials Database"}, "values": {"infrared_active_lines": 8, "strongest_line_cm-1": 349, "its_intensity_km_per_mol": 4267, "total_intensity_km_per_mol": 6256, "highest_polar_longitudinal_frequency_cm-1": 746, "lines": [{"frequency_cm-1": 45, "symmetry": "E″", "relative_intensity": null, "raman_active": true, "kinetic_energy": "Sc 60%, O 40%"}, {"frequency_cm-1": 73, "symmetry": "E′ (⊥ c)", "relative_intensity": 0, "raman_active": true, "kinetic_energy": "Ag 65%, Cu 20%"}, {"frequency_cm-1": 128, "symmetry": "E′ (⊥ c)", "relative_intensity": 0, "raman_active": true, "kinetic_energy": "Cu 60%, Sc 29%"}, {"frequency_cm-1": 201, "symmetry": "A2″ (∥ c)", "relative_intensity": 0, "raman_active": false, "kinetic_energy": "Ag 51%, Cu 36%"}, {"frequency_cm-1": 254, "symmetry": "A1′", "relative_intensity": null, "raman_active": true, "kinetic_energy": "Sc 81%, O 19%"}, {"frequency_cm-1": 334, "symmetry": "A2″ (∥ c)", "relative_intensity": 4, "raman_active": false, "kinetic_energy": "Sc 61%, Cu 28%"}, {"frequency_cm-1": 334, "symmetry": "E″", "relative_intensity": null, "raman_active": true, "kinetic_energy": "O 60%, Sc 40%", "motion": "stretches Sc–O"}, {"frequency_cm-1": 349, "symmetry": "E′ (⊥ c)", "relative_intensity": 100, "raman_active": true, "kinetic_energy": "O 67%, Sc 33%", "motion": "stretches Sc–O"}, {"frequency_cm-1": 390, "symmetry": "E″", "relative_intensity": null, "raman_active": true, "kinetic_energy": "O 100%", "motion": "stretches Sc–O"}, {"frequency_cm-1": 405, "symmetry": "E′ (⊥ c)", "relative_intensity": 1, "raman_active": true, "kinetic_energy": "O 99%", "motion": "stretches Sc–O"}, {"frequency_cm-1": 570, "symmetry": "A2″ (∥ c)", "relative_intensity": 39, "raman_active": false, "kinetic_energy": "O 82%", "motion": "stretches Ag–O and Sc–O"}, {"frequency_cm-1": 649, "symmetry": "A1′", "relative_intensity": null, "raman_active": true, "kinetic_energy": "O 91%", "motion": "stretches Ag–O and Sc–O"}, {"frequency_cm-1": 707, "symmetry": "A1′", "relative_intensity": null, "raman_active": true, "kinetic_energy": "O 90%", "motion": "stretches Cu–O symmetrically"}, {"frequency_cm-1": 723, "symmetry": "A2″ (∥ c)", "relative_intensity": 3, "raman_active": false, "kinetic_energy": "O 87%", "motion": "stretches Cu–O antisymmetrically"}]}, "ground_state": {"method": "r²SCAN", "program": "dft", "energy_above_hull_meV_per_atom": 59, "magnetic_order": "none"}, "notes_on_the_results": {"notes": ["The Born charges, as means over directions and each element's atoms, are 0.95 for Ag, 0.66 for Cu, 3.95 for Sc and −2.38 for O. A line's dipole needn't follow from the mean Born charges, since their principal values run from 0.54 to 1.79 for Ag and from 0.32 to 1.32 for Cu."]}, "run_times": {"this_property": ["r²SCAN DFPT Γ-point phonons, permittivity and Born charges with their ground state (8 atoms, 243 k-points, further k-points of its own for the field's response): 20 s on 16 vCPUs (AMD EPYC)."]}}